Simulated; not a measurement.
{"formula": "Ba8V7O22", "space_group": "C2/m", "property": "surface energy and band edges", "of": {"face": "(2 0 -1)", "termination": "2 O (out of BaO2), with BaO at 0.38 Å, VO at 0.82 Å, Ba (out of BaO2) at 1.83 Å and O at 2.02 Å beneath it as cut"}, "method": {"name": "r²SCAN+U (U = 1 eV on V) on a slab", "program": "dft", "known_error": "Magnets with a gap are untested, and on ten faces of other crystals ionisation energies were on average 0.8 eV too low in r²SCAN and 0.4 eV off in HSE06, and up to 1.7 and 1.1 too low. No slab in those tests had a U."}, "notes": ["The slab was started in the crystal's magnetic order, and no other was tried at the face.", "The band edges are the crystal's own, and leave out the face's states in the gap.", "The moments are sizes, for each element's outermost atoms, however deep those lie. Each is within a sphere whose radius is about 0.4 of its atom's shortest bond, so a change in that bond at the face changes the value by that alone.", "The cut isn't flat, but goes round some atoms.", "The cut breaks 25.3 Ba–O (2.67 to 2.97 Å) and 1.8 V–O (2.11 Å) bonds per nm², besides 3.6 Ba–O (3.55 Å) contacts, for the two new faces together.", "The slab is bare and stoichiometric. A learned potential (PET-OMat) chose its cut and starting positions, from which r²SCAN+U relaxed it, with its middle held. A reconstruction may have been missed.", "The remaining notes are on the crystal's structure and ground state.", "In our tests on oxides, the gap in r²SCAN with a U missed measured ones by 0.5 eV on average, and was about as often too wide as too narrow.", "r²SCAN+U can choose the wrong magnetic order, or give one to a crystal that really has none.", "With a U, an order of the d orbitals can distort a crystal far more than it really does."], "caution": "Some of these results are doubtful; see the notes after them.", "values": {"surface_energy_J_per_m2": 0.98, "ionisation_energy_eV": 3.36, "electron_affinity_eV": 2.79, "gap_at_face_eV": 0.39, "filled_surface_states_above_valence_top_eV": 0.18, "tensile_surface_stress_averaged_over_directions_N_per_m": 0.1, "outer_atoms_move_out_from_slab_middle_A": {"O": -0.08}, "moment_within_spheres_of_topmost_atoms_μB": {"V": 0.0}, "their_moment_within_spheres_in_the_crystal_μB": {"V": 0.0}}, "structure": {"cell": {"a": 10.033, "b": 5.775, "c": 19.443, "beta": 100.34}, "sites": [["Ba", "4i", 0.1198, 0, 0.3157], ["Ba", "4i", 0.1808, 0, 0.5435], ["Ba", "4i", 0.3171, 0, 0.9526], ["Ba", "4i", 0.391, 0, 0.1674], ["V", "2a", 0, 0, 0], ["V", "4i", 0.046, 0, 0.1339], ["V", "4i", 0.2549, 0, 0.7679], ["V", "4i", 0.4626, 0, 0.3963], ["O", "4i", 0.0992, 0, 0.7998], ["O", "4i", 0.1713, 0, 0.0615], ["O", "4i", 0.2558, 0, 0.68], ["O", "4i", 0.3174, 0, 0.4317], ["O", "4i", 0.4113, 0, 0.3083], ["O", "8j", 0.0532, 0.2258, 0.934], ["O", "8j", 0.0545, 0.2561, 0.4241], ["O", "8j", 0.1495, 0.2509, 0.1921]], "relaxed_in": "r²SCAN+U (U = 1 eV on V)", "starting_structure": "a measured one from the Crystallography Open Database", "slab": {"atoms": 222, "thickness_A": 30.0, "surface_cell": {"a": 5.78, "b": 19.4, "gamma": 81.4}}}, "ground_state": {"method": "r²SCAN+U", "program": "dft", "energy_above_hull_meV_per_atom": 0, "magnetic_order": "ferromagnetic", "kind_of_order_is_decided_in_this_method": false}, "notes_on_the_results": {"notes": ["HSE06 wasn't run on this slab, and so gives no band edges, but it gives the crystal a gap of 1.98 eV.", "In the slab's middle, the orbitals that have a U started from the crystal's own filling. Near its faces they went on from a thinner slab's, which had started from that too. The free atoms were slightly shaken. Some or all of the outer V ions ended in another filling than the crystal's. The outer ions' other fillings weren't searched, and one may lie lower.", "The remaining notes are on the crystal's structure and ground state.", "The crystal's relaxation began in space group R-3m with 37 atoms in the primitive cell, and didn't keep that symmetry.", "The lowest calculated mixture of competing phases rests on the fitted energy of V, with which that metal's compounds are usually off by 0.1 eV for each of its atoms, and seldom by over 0.3. Alloys and other metal-rich compounds of V are left out in r²SCAN+U, and one of them might lower the mixture.", "The magnetic order is undecided, since the lowest states are too close to rank with confidence.", "The gap depends on the order: in r²SCAN+U and on the same k-points, another state, with opposed spins and no net moment, has a gap that is 0.06 eV wider."]}, "run_times": {"this_property": ["The learned potential PET-OMat, first guess at the structure, which DFT may not use (74 atoms): 15 s on 4 vCPUs (AMD EPYC).", "The learned potential PET-OMat, screening and relaxations of candidate slabs, 6 runs: from 8 s (at most 96 atoms) to 8.2 min (at most 200 atoms, 3 faces) on 16 vCPUs (AMD EPYC), summing to 24 min.", "r²SCAN+U relaxation in a fixed cell, 4 runs (74 atoms, spin-polarised): from 5.1 min (12 k-points, cell with vacuum, 7 steps) to 11 min (40 k-points, 7 steps) on 16 vCPUs (AMD EPYC), summing to 33 min.", "r²SCAN+U relaxation in a fixed cell, 4 runs (spin-polarised, cell with vacuum): from 8.9 min (148 atoms, 12 k-points, 7 steps) to 49 min (222 atoms, 8 k-points, 9 steps) on 32 vCPUs, summing to 82 min.", "r²SCAN+U single point, 7 runs (spin-polarised): from 50 s (74 atoms, 6 k-points, cell with vacuum) to 9.5 min (148 atoms, 10 k-points, cell with vacuum) on 16 vCPUs, summing to 27 min.", "r²SCAN+U single point, 2 runs (10 k-points, spin-polarised, cell with vacuum): 5.0 min (148 atoms) and 12 min (222 atoms) on 32 vCPUs (AMD EPYC).", "r²SCAN+U single point with band energies, 3 runs (spin-polarised): from 19 s (37 atoms, 16 k-points, bands at 1 k-point) to 21 min (148 atoms, 15 k-points, bands at 22 k-points, cell with vacuum) on 16 vCPUs (AMD EPYC), summing to 21 min.", "r²SCAN+U single point with band energies (222 atoms, 10 k-points, bands at 14 k-points, spin-polarised, cell with vacuum): 22 min on 32 vCPUs (AMD EPYC).", "HSE06 single point with band energies, 2 runs (37 atoms, 16 k-points, bands at 5 k-points, spin-polarised): 10 to 15 min each on 32 vCPUs (AMD EPYC).", "PBEsol+U single point, 2 runs (37 atoms, 9 k-points, spin-polarised): 22 to 26 s each on 4 vCPUs (AMD EPYC).", "PBEsol+U search for the lowest filling of the orbitals (37 atoms, 9 k-points, spin-polarised, light settings): 6.1 min on 4 vCPUs (AMD EPYC).", "HSE06 single point, with its SCF unconverged (74 atoms, 6 k-points, spin-polarised, cell with vacuum): 9.1 min on 32 vCPUs (AMD EPYC).", "HSE06 single point (74 atoms, 6 k-points, spin-polarised, cell with vacuum): 1.9 h on 32 vCPUs (AMD EPYC).", "Together these used 173 vCPU-hours.", "These runs were for 3 cuts of its faces together."]}}